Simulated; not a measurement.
{"formula": "CaPu2F7", "space_group": "R-3m", "property": "magnetic ground state among collinear orders", "method": {"name": "r²SCAN+U (U = 1 eV on Pu)", "program": "dft", "known_error": "Our tests don't give its error for the magnetic order of a compound of Np or Pu, and it can choose the wrong order, or give one to a crystal that really has none."}, "notes": ["The moments are spins alone, and a site's is that within a sphere whose radius is about 0.4 of its atom's shortest bond.", "The values with spin–orbit coupling rest on a further run, with no atom moved and the spins started along c. All the others leave it out. A small change in an actinide's spin doesn't show that the coupling matters little.", "The polarisation is averaged over about 0.1 eV.", "The moments on plutonium are the spins alone, without the orbital moment, which opposes the spin and is usually as large or larger. The real moments on plutonium, and their order, may be quite different, and in many such metals they vanish. With five 5f electrons plutonium's real moment is about 1 μB at most, and with six it is zero, so a larger spin here doesn't mean a larger real moment."], "caution": "Some of these results are doubtful; see the notes after them.", "structure": {"cell": {"a": 4.109, "c": 33.161}, "sites": [["Ca", "3a", 0, 0, 0], ["Pu", "6c", 0, 0, 0.4308], ["F", "3b", 0, 0, 0.5], ["F", "6c", 0, 0, 0.0687], ["F", "6c", 0, 0, 0.2242], ["F", "6c", 0, 0, 0.3546]], "relaxed_in": "r²SCAN+U (U = 1 eV on Pu)", "starting_structure": "a calculated one from the Alexandria database"}, "values": {"magnetic_order": "ferromagnetic", "kind_of_order_is_decided_in_this_method": false, "net_moment_μB_per_formula_unit": 11.0, "magnetisation_T": 0.79, "site_moments_μB": {"Pu": 4.72}, "spin_polarisation_at_fermi_level_percent": 100, "whole_band_gap_of_the_insulating_spin_eV": 7.52, "with_spin_orbit": {"sizes_of_spin_moments_μB": {"Pu": 4.56}, "net_spin_moment_μB_per_formula_unit": 10.73}, "without_it_on_the_same_k_points": {"sizes_of_spin_moments_μB": {"Pu": 4.72}, "net_spin_moment_μB_per_formula_unit": 11.0}, "list_of_orders": [{"order": "spins opposed in none of the Pu–Pu pairs at 4.11 Å, none at 4.59 Å and all at 6.89 Å", "energy_meV_per_magnetic_atom": 0.0}, {"order": "parallel spins", "energy_meV_per_magnetic_atom": 0}, {"order": "spins opposed in 2/3 of the Pu–Pu pairs at 4.11 Å, none at 4.59 Å and 2/3 at 6.89 Å", "energy_meV_per_magnetic_atom": 4.4}, {"order": "spins opposed in 2/3 of the Pu–Pu pairs at 4.11 Å, none at 4.59 Å and 1/3 at 6.89 Å", "energy_meV_per_magnetic_atom": 4.5}, {"order": "spins opposed in none of the Pu–Pu pairs at 4.11 Å, all at 4.59 Å and none at 6.89 Å", "energy_meV_per_magnetic_atom": 6.5}]}, "ground_state": {"method": "r²SCAN+U", "program": "dft", "energy_above_hull_meV_per_atom": 76}, "notes_on_the_results": {"notes": ["By their coarse meshes of k-points, the list's energies can be several meV off.", "The lowest calculated mixture of competing phases rests on the fitted energy of Pu, with which that metal's compounds can be off by 1 eV for each of its atoms. Alloys and other metal-rich compounds of Pu are left out in r²SCAN+U, and one of them might lower the mixture.", "The magnetic order is undecided, since the lowest states are too close to rank with confidence. One of them has opposed spins and no net moment, and the values are for another. The pairs that F bridges at over 140° are Pu–F–Pu at 4.59 Å (180°).", "This is the lowest state found from 13 collinear starts. The list's distances and energies, per Pu, are from rougher runs with fewer k-points, on the structure relaxed from parallel spins. With the full k-points, and relaxed only where that promised a gain, the best other state lies 0.2 meV per Pu higher. The list leaves out further states, from +6.9 up.", "The electrons with a U may settle in several states, and this is the lowest that a search found in this cell.", "It is a half-metal, with its gap in the minority spin.", "The crystal comes out as a metal with its U, which suits insulators: a U favours moments, and an order of charges or orbitals that would open a gap can be missed."]}}